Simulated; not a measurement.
{"title": "The residual resistivity of Al3Sc (L12) with Ni on sites of Al, 2.9 for each 100 of all its sites, which is 4% of its Al sites", "composition, at.%": {"Sc": 25.0, "Al": 72.1, "Ni": 2.9}, "the perfect crystal": "Al3Sc (L12), Pm-3m (221)", "series": ["The residual resistivity of Al3Sc (L12) with Ni on sites of Al", "The residual resistivity of Al3Sc (L12) with defects, about 3 for each 100 of all the crystal's sites", "The residual resistivity of aluminides with Ni on sites of Al, about 3 for each 100 of all the crystal's sites"], "method": "The Kubo–Greenwood formula, summed by our own script on the levels and velocities of plane-wave PAW DFT in VASP 6.6.1, in r²SCAN, PBEsol and LDA, all on structures that PBEsol relaxed at 400 eV on 2×2×2 k-points. Each method has one self-consistent run on each cell, on 8 other inequivalent k-points, at 400 eV, with a Gaussian smearing of 0.1 eV and the PBE PAW datasets Al, Sc_sv and Ni. These cells have no spin, since PBEsol, begun with parallel moments, had kept none over 0.15 μB by the end of its relaxation, though its iterations can lose weak ones. A periodic cell conducts perfectly by itself, so each one's conductivity, as a mean over directions, was summed with an added scattering rate η of 0.1 to 0.5 eV (a Lorentzian's half width), and fitted to 1/(ρ + aη) + cη. The result is the cells' mean ρ, and the extrapolation is our own. The atoms are at rest, so it leaves out phonons, as well as grain boundaries, surfaces, spin–orbit coupling and localisation beyond the cell.", "structures found by": "Three supercells of different shapes each had 52 Sc and 156 Al sites. In each, 6 random Al atoms were replaced by Ni. Each cell was shaken and relaxed on the learned potential PET-MAD, and PBEsol then relaxed its atoms and its cell. The disorder is frozen in, and wasn't annealed. We didn't calculate whether the crystal would hold so much, or would hold it in this form, so a real film may instead have other defects, clusters or a second phase.", "our tests": "We compared about 680 of our results with about 3 defects for each 100 sites, in PBEsol, with the dilute limit by another method and program, which they needn't match exactly. In hosts with ample carriers, about 530 defects with no spin gave a median of 0.99 times that limit, with four fifths between 0.78 and 1.22 times, and all between 0.3 and 2.5. Another 70 weak scatterers, whose limit is under 5 µΩ·cm, gave 0.8 to 2.3 times, and 34 that were run with spin 0.2 to 1.9. In semimetals and other hosts with few carriers, 46 gave 0.1 to 3.3 times. That leaves out the cases that we call unresolved and ten whose guests lay in another place, and no larger amount was compared. The functionals share these errors, so their spread is no bound on them.", "lab check": "This method narrowly passed its lab check on crystals. r²SCAN (or PBEsol, for three with moments) was off by a factor of 1.32 on average, where our limit for passing is 1.35, against the measured residual resistivities of 21 crystals with 2 to 26% of vacancies or solutes. It gave 0.6 to 1.3 times the measured value, but 3.5 times for one nitride whose perfect crystal is unstable. It put in the right order all ten pairs that differ only in amount, and whose measured values differ by over 20%. None had interstitials or exchanged atoms, and none was of NiAl, TiN, Ru, Mo, Rh or Ir.", "results": {"r²SCAN": {"the residual resistivity, in µΩ·cm": 26.4, "the same from each cell alone, µΩ·cm": [23.1, 26.3, 29.9], "the same from η of 0.2 to 0.6 eV, µΩ·cm": 30.5, "the same for the perfect crystal, which should give zero, µΩ·cm": 0.2, "states at the Fermi level, per eV and atom": 0.31, "the perfect crystal's states there": 0.29}, "PBEsol": {"the residual resistivity, in µΩ·cm": 25.9, "the same from each cell alone, µΩ·cm": [22.4, 25.9, 29.4], "the same from η of 0.2 to 0.6 eV, µΩ·cm": 30.2, "the same for the perfect crystal, which should give zero, µΩ·cm": 0.3, "states at the Fermi level, per eV and atom": 0.33, "the perfect crystal's states there": 0.31}, "LDA": {"the residual resistivity, in µΩ·cm": 25.9, "the same from each cell alone, µΩ·cm": [22.3, 26.1, 29.2], "the same from η of 0.2 to 0.6 eV, µΩ·cm": 30.2, "the same for the perfect crystal, which should give zero, µΩ·cm": 0.3, "states at the Fermi level, per eV and atom": 0.33, "the perfect crystal's states there": 0.31}}, "the methods' range, as % of their mean": 2, "the resistivity over the number of defects for each 100 of all the sites, µΩ·cm": {"r²SCAN": 9.2, "PBEsol": 9.0, "LDA": 9.0}, "each element's rough share of the states at the Fermi level within the atoms' spheres, in r²SCAN, %": {"Sc": 65, "Al": 24, "Ni": 11}, "the relaxed cells, in PBEsol": {"density, g/cm³": 3.22, "the perfect crystal's density, g/cm³": 3.09, "swelling over the perfect crystal with as many sites, % by volume (unsure by 0.5 points or more)": -1.4, "the largest principal strain of any cell against the perfect crystal, at equal volumes, % (unsure by up to 2 points)": 0.3, "rms move of the atoms from their sites, Å": 0.06, "shortest and typical distance from an atom of the first element to the nearest of the second, Å": {"Ni–Ni": [2.97, 5.18], "Ni–Sc": [2.84, 2.89], "Ni–Al": [2.64, 2.71], "Sc–Sc": [3.97, 4.02], "Sc–Al": [2.75, 2.85], "Al–Al": [2.7, 2.85]}}, "the first cell": {"vectors, Å": [[0.002, 8.122, -12.151], [-0.001, 12.179, 8.098], [16.266, 0.001, -0.003]], "atoms, Å": [["Al", 16.27, 10.15, -10.13], ["Al", 2.03, 8.13, -10.13], ["Al", 2.03, 2.02, -0.01], ["Al", 16.26, 6.11, -2.02], ["Al", 2.03, 4.05, -2.03], ["Al", 2.03, 6.11, -4.03], ["Al", 16.26, 6.11, 2.02], ["Al", 2.03, 4.06, 2.02], ["Al", 2.03, 6.09, 0.0], ["Al", 0.01, 10.17, -6.05], ["Al", 2.03, 8.13, -6.06], ["Al", 2.03, 10.17, -8.09], ["Al", 0.05, 10.17, -1.87], ["Al", 2.01, 8.2, -1.93], ["Al", 2.01, 10.18, -4.02], ["Al", 0.02, 10.14, 1.94], ["Al", 2.03, 8.21, 1.94], ["Al", 16.19, 10.13, 5.98], ["Al", 2.02, 16.16, -6.01], ["Al", 2.02, 10.13, 4.06], ["Al", 0.06, 14.22, -6.01], ["Al", 2.03, 12.27, -5.99], ["Al", 2.03, 6.1, 4.03], ["Al", 1.94, 12.39, -2.09], ["Al", 16.25, 14.19, 2.01], ["Al", 2.03, 12.08, 1.94], ["Al", 1.95, 14.21, -0.03], ["Al", 16.25, 2.01, -2.04], ["Al", 2.02, 12.16, 6.06], ["Al", 2.02, 14.19, 4.03], ["Al", 0.02, 18.24, -2.04], ["Al", 1.9, 15.94, -2.15], ["Al", 2.01, 18.24, -4.06], ["Al", 16.27, 6.1, -6.06], ["Al", 2.02, 4.06, -6.08], ["Al", 2.03, 6.08, -8.12], ["Al", 4.06, 10.15, -10.13], ["Al", 6.1, 8.11, -10.13], ["Al", 6.1, 2.02, -0.01], ["Al", 4.05, 6.1, -2.02], ["Al", 6.1, 4.05, -2.03], ["Al", 6.1, 6.1, -4.05], ["Al", 4.06, 6.09, 2.02], ["Al", 6.1, 4.06, 2.03], ["Al", 6.1, 6.08, 0.0], ["Al", 4.05, 10.16, -6.06], ["Al", 6.1, 8.13, -6.06], ["Al", 6.1, 10.16, -8.1], ["Al", 3.9, 10.19, -1.92], ["Al", 6.09, 8.15, -2.02], ["Al", 6.1, 10.15, -4.02], ["Al", 3.98, 10.15, 1.92], ["Al", 6.09, 8.14, 2.01], ["Al", 6.08, 10.16, -0.01], ["Al", 4.06, 10.13, 6.06], ["Al", 6.09, 16.23, -6.08], ["Al", 6.09, 10.15, 4.01], ["Al", 3.98, 14.21, -5.99], ["Al", 6.09, 12.2, -6.06], ["Al", 6.09, 14.21, -8.09], ["Al", 4.02, 14.21, -2.11], ["Al", 6.09, 12.17, -2.02], ["Al", 6.09, 14.21, -4.06], ["Al", 4.04, 14.2, 2.0], ["Al", 6.08, 12.16, 2.0], ["Al", 6.07, 14.22, -0.02], ["Al", 4.06, 2.02, -2.03], ["Al", 6.1, 12.17, 6.06], ["Al", 6.09, 14.2, 4.03], ["Al", 4.03, 18.25, -2.04], ["Al", 6.09, 16.24, -2.03], ["Al", 6.1, 18.27, -4.06], ["Al", 4.06, 6.1, -6.07], ["Al", 6.09, 16.24, 2.02], ["Al", 6.09, 6.09, -8.1], ["Al", 8.14, 10.15, -10.13], ["Al", 10.18, 8.11, -10.13], ["Al", 10.18, 2.02, -0.01], ["Al", 8.15, 6.1, -2.02], ["Al", 10.18, 4.05, -2.03], ["Al", 10.18, 6.11, -4.03], ["Al", 8.14, 6.09, 2.02], ["Al", 10.17, 4.06, 2.02], ["Al", 10.17, 6.1, 0.0], ["Al", 8.14, 10.16, -6.06], ["Al", 10.18, 8.13, -6.06], ["Al", 10.17, 10.16, -8.09], ["Al", 8.21, 10.16, -1.93], ["Al", 10.19, 8.24, -1.92], ["Al", 10.19, 10.16, -4.03], ["Al", 8.2, 10.15, 1.92], ["Al", 10.17, 8.22, 1.93], ["Al", 8.13, 10.14, 6.05], ["Al", 10.19, 16.24, -6.09], ["Al", 10.18, 10.14, 4.04], ["Al", 8.15, 14.21, -6.08], ["Al", 10.18, 12.19, -6.07], ["Al", 10.17, 6.11, 4.04], ["Al", 8.15, 14.21, -2.03], ["Al", 10.19, 12.08, -1.92], ["Al", 10.18, 14.2, -4.04], ["Al", 8.14, 14.21, 2.01], ["Al", 10.18, 12.08, 1.92], ["Al", 10.18, 14.21, 0.0], ["Al", 8.14, 2.02, -2.04], ["Al", 10.18, 12.16, 6.05], ["Al", 10.17, 14.19, 4.02], ["Al", 8.14, 18.27, -2.03], ["Al", 10.18, 16.24, -2.03], ["Al", 10.19, 18.26, -4.07], ["Al", 8.13, 6.1, -6.07], ["Al", 10.18, 4.07, -6.08], ["Al", 10.18, 6.09, -8.1], ["Al", 12.21, 10.15, -10.13], ["Al", 14.24, 8.12, -10.13], ["Al", 14.23, 2.01, -0.02], ["Al", 12.21, 6.11, -2.02], ["Al", 14.23, 4.06, -2.03], ["Al", 14.24, 6.11, -4.03], ["Al", 12.22, 6.11, 2.02], ["Al", 14.24, 4.05, 2.02], ["Al", 14.24, 6.1, 0.01], ["Al", 12.21, 10.16, -6.06], ["Al", 14.24, 8.13, -6.06], ["Al", 14.24, 10.16, -8.1], ["Al", 12.23, 10.17, -1.85], ["Al", 14.25, 8.26, -1.93], ["Al", 14.24, 10.17, -4.02], ["Al", 12.2, 10.15, 1.91], ["Al", 14.24, 8.39, 2.03], ["Al", 12.29, 10.14, 5.98], ["Al", 14.24, 16.3, -6.16], ["Al", 12.23, 14.22, -6.07], ["Al", 14.25, 12.22, -6.06], ["Al", 14.25, 6.12, 4.04], ["Al", 12.2, 14.2, -2.02], ["Al", 14.3, 12.14, -1.95], ["Al", 14.31, 14.19, -3.95], ["Al", 12.23, 14.2, 2.01], ["Al", 14.25, 11.92, 2.02], ["Al", 14.32, 14.2, -0.09], ["Al", 12.22, 2.01, -2.05], ["Al", 14.23, 12.08, 5.97], ["Al", 14.24, 14.18, 4.03], ["Al", 12.22, 18.25, -2.03], ["Al", 14.32, 16.16, -2.02], ["Al", 14.24, 18.25, -4.05], ["Al", 12.21, 6.1, -6.07], ["Al", 14.24, 4.07, -6.08], ["Al", 14.25, 6.09, -8.1], ["Sc", 16.26, 12.16, 8.08], ["Sc", 16.26, 4.06, -4.05], ["Sc", 16.26, 4.06, -0.01], ["Sc", 0.0, 8.12, -8.1], ["Sc", 16.27, 8.14, -4.02], ["Sc", 16.25, 8.1, 0.02], ["Sc", 0.02, 8.11, 4.03], ["Sc", 0.01, 12.2, -8.09], ["Sc", 16.25, 12.18, -4.03], ["Sc", 0.01, 12.18, 0.01], ["Sc", 0.02, 12.17, 4.01], ["Sc", 16.23, 16.25, -4.09], ["Sc", 0.01, 16.26, 0.02], ["Sc", 4.06, 20.29, -4.06], ["Sc", 4.06, 4.06, -4.05], ["Sc", 4.07, 4.05, -0.01], ["Sc", 4.06, 8.12, -8.1], ["Sc", 4.05, 8.15, -4.02], ["Sc", 4.08, 8.1, 0.0], ["Sc", 4.05, 8.12, 4.04], ["Sc", 4.06, 12.19, -8.09], ["Sc", 4.08, 12.16, -4.03], ["Sc", 4.04, 12.22, -0.03], ["Sc", 4.06, 12.16, 4.03], ["Sc", 4.07, 16.26, -4.05], ["Sc", 4.04, 16.23, -0.03], ["Sc", 8.14, 20.29, -4.06], ["Sc", 8.14, 4.06, -4.06], ["Sc", 8.14, 4.06, -0.01], ["Sc", 8.14, 8.12, -8.1], ["Sc", 8.14, 8.14, -4.03], ["Sc", 8.11, 8.1, -0.01], ["Sc", 8.13, 8.13, 4.03], ["Sc", 8.14, 12.19, -8.1], ["Sc", 8.14, 12.18, -4.03], ["Sc", 8.1, 12.21, 0.0], ["Sc", 8.14, 12.17, 4.02], ["Sc", 8.14, 16.24, -4.06], ["Sc", 8.13, 16.24, 0.0], ["Sc", 12.21, 12.16, 8.08], ["Sc", 12.21, 4.06, -4.06], ["Sc", 12.2, 4.06, -0.01], ["Sc", 12.21, 8.12, -8.1], ["Sc", 12.21, 8.15, -4.02], ["Sc", 12.22, 8.09, 0.02], ["Sc", 12.19, 8.12, 4.01], ["Sc", 12.21, 12.19, -8.1], ["Sc", 12.22, 12.18, -4.02], ["Sc", 12.24, 12.22, 0.01], ["Sc", 12.19, 12.17, 4.0], ["Sc", 12.23, 16.23, -4.05], ["Sc", 12.22, 16.23, -0.01], ["Ni", 2.01, 10.12, 0.04], ["Ni", 16.21, 14.18, -2.01], ["Ni", 2.04, 14.2, -4.12], ["Ni", 10.19, 10.16, -0.01], ["Ni", 14.25, 10.17, -0.03], ["Ni", 14.23, 10.15, 4.11]]}, "run_times": ["relaxations with the learned potential PET-MAD, and not DFT, 4 runs (208 atoms): 25 to 47 s each on 4 vCPUs (AMD EPYC, Intel Xeon).", "PBEsol test for moments, in VASP, 3 runs (208 atoms): 1,594 to 3,595 s each on 32 vCPUs (AMD EPYC, Intel Xeon).", "PBEsol relaxation, in VASP, 4 runs (208 atoms): 578 to 2,324 s each on 32 vCPUs (AMD EPYC).", "r²SCAN single point with optical matrix elements, in VASP, 6 runs (208 atoms): 1,644 to 5,031 s each on 32 vCPUs (AMD EPYC).", "PBEsol single point with optical matrix elements, in VASP, 6 runs (208 atoms): 1,026 to 2,438 s each on 32 vCPUs (AMD EPYC, Intel Xeon).", "LDA single point with optical matrix elements, in VASP, 6 runs (208 atoms): 1,323 to 2,609 s each on 32 vCPUs (AMD EPYC, Intel Xeon)."]}